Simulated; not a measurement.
{"formula": "YSb", "space_group": "Fm-3m", "property": "core-level shift in X-ray photoemission", "of": {"line": "Y 3d", "reference": "yttrium, in space group 194"}, "method": {"name": "r²SCAN without spin–orbit coupling, with a core electron taken out of one atom in a supercell of 32 atoms, and the valence electrons relaxed (ΔSCF). Our own script subtracts the reference crystal's result", "program": "VASP 6.6.1", "known_error": "In our tests on 43 lines of metals it missed the measured shifts by 0.3 eV on average, and Pd's and Pt's in intermetallics were about 0.6 too high."}, "notes": ["A positive shift is a higher binding energy than the reference's. The initial-state part is from the level's depth in the ground state, and the screening part is positive where the hole is screened less well than in the reference. Satellites, vibrations and surfaces are left out.", "The level's depth is from the crystal's own cell, and the screening part from two runs of the supercell with the same settings, with the hole and without. There the hole's atom is a species of its own, and the others may have softer PAW files.", "The reference was calculated at its measured structure."], "caution": "Some of these results are doubtful; see the notes after them.", "structure": {"cell": {"a": 6.183}, "sites": [["Y", "4a", 0, 0, 0], ["Sb", "4b", 0.5, 0.5, 0.5]], "relaxed_in": "r²SCAN+rVV10", "starting_structure": "a measured one from the Crystallography Open Database"}, "values": {"binding_energy_from_the_fermi_level_eV": 156.66, "binding_energy_shift_eV": 0.86, "initial_state_part_eV": 0.39, "screening_part_eV": 0.47, "counted_from": "the Fermi level", "reference_counted_from": "the Fermi level"}, "ground_state": {"method": "r²SCAN+rVV10", "program": "our DFT code", "energy_above_hull_meV_per_atom": 0, "magnetic_order": "none"}, "notes_on_the_results": {"notes": ["The crystal has too few states at the Fermi level to take the hole's electron, so the supercell is left charged, with no correction for that. The energies may be too low by 0.1 to 0.3 eV."]}, "run_times": {"this_property": ["VASP, r²SCAN ground state with its core levels, 2 runs (2 atoms): 39 s (15×15×15 k-mesh) and 54 s (3,888 k-points) on 16 vCPUs (Intel Xeon).", "VASP, r²SCAN ΔSCF core-level binding energy from a ground state and a core-hole run, 3 runs (3×3×3 k-mesh): from 3.2 min (32 atoms) to 9.4 min (36 atoms) on 16 vCPUs (AMD EPYC), summing to 16 min.", "Together these used 4.7 vCPU-hours.", "Its runs, timed or not, include those on its reference."]}}